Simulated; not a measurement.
{"material": "amorphous SiO₂/largely crystalline HfO₂ with an oxide layer of 50% Cs and 50% Nb", "family": "dipole layers between amorphous silica and largely crystalline hafnia", "design": {"dopant": "Cs", "codopant": "Nb", "share": 50}, "added_cations_1e14_per_cm2": {"Cs": 3.63, "Nb": 3.63}, "method": "Learned potentials made this structure. NEP89 quenched the two films, and PET-MAD relaxed them, and then, with every mass set to 25 u, melted the middle of the stack at 5000 K, held it at 3200 K for 4.5 ps, cooled it to 1400 K in 9 ps and then to 100 K, and relaxed it. r²SCAN at 500 eV (PAW, Γ point, dipole correction) then relaxed it for up to 12 steps, towards 0.12 eV/Å. Atoms tagged 0 stayed where the potentials put them, and those tagged 2 moved as one body. The undoped stacks' and crystalline oxides' values were calculated beforehand in the DFT code, with the same PAW files. A threshold shift is the vacuum step of a blank, which is the same stack with a layer of HfO₂, less this stack's.", "check_against_measurements": "This method missed its check: for six elements, differences between mean shifts were 0.32 V off, where 0.25 was allowed and predicting no change gives 0.44. That supports a large change's direction, and not its size. The other quantities are unchecked. No measured shift was compared for Cs. No measured shift was compared for Nb.", "limits": "There is no silicon channel, gate metal or fixed charge, and the layer was put at the interface by hand. The potentials have no explicit long-range electrostatics. PET-MAD's energies favour large dipoles more than r²SCAN's do, so it probably exaggerates differences between layers. The slab's free faces can set its gap. The melt's height is fixed by an assumed volume for each oxide, which the added thickness mostly repeats.", "note": "This is one small glass. Its step scatters from glass to glass by 0.6 to 1.2 V, depending on the layer, so only the mean of many is a prediction. A state's shares are as the DFT code divides it among the atoms, and another division would give other shares.", "zero_of_the_shifts": "The blank only adds HfO₂ to HfO₂, which should shift nothing, yet its vacuum step lies 0.26 ± 0.05 V from that of the stack with no layer, for an unknown cause. So the zero of these shifts is unsure by about that much, and those from the blank were mostly more negative than the measured ones.", "threshold_shift_of_all_cells_V": {"mean": -1.12, "standard_error": 0.103, "cells": 126, "mean_from_the_stack_with_no_layer": -0.86}, "r2SCAN": {"vacuum_step_hafnia_less_silica_eV": -2.145, "slab_gap_eV": 1.343, "highest_filled_state_shares": {"Si": 0.05, "O": 0.91, "Hf": 0.0, "Nb": 0.0, "Cs": 0.04}, "lowest_empty_state_shares": {"Si": 0.01, "O": 0.31, "Hf": 0.08, "Nb": 0.6, "Cs": 0.0}, "threshold_shift_V": 0.897, "largest_force_left_eV_per_angstrom": 0.167, "dopants": {"Cs": {"effective_coordination_number": 6.85, "oxygen_bond_angstrom": 3.066, "share_of_its_oxygens_on_Si": 0.79, "share_of_its_oxygens_on_Hf": 0.21}, "Nb": {"effective_coordination_number": 4.58, "oxygen_bond_angstrom": 1.928, "share_of_its_oxygens_on_Si": 0.29, "share_of_its_oxygens_on_Hf": 0.71}}, "Si_O_Si_bridges": 42, "oxygens_on_one_Si": 12, "O_O_bonds": 0}, "structure_from_the_learned_potentials": {"cell_angstrom": [10.5, 10.5, 30.0], "elements": "Si O O O O O O Si O Si O O Si O Si Si O O O O O O O Si O Si Si Si O Si O O Si O Si O O O Si Si O O O O O O Si Si O O O O O O Si Si O O O O O Si Si O O O O Si O Si O Si Hf O O Hf O O Hf Hf Hf O O Hf O O Hf O O O O O O Hf Hf O O Hf O O O O O O O O Hf O O Hf O O Hf Hf O O Hf O O O O O O Hf O Hf O O O Hf O O O Hf Hf Hf Hf O O O O O Hf Hf O Nb Nb O O O Cs O O O O Cs Nb O Nb O O O Cs Cs", "tags": "11101010101011101001100101010110001111101001011000011100110100110100000121111222111222112121221211121112111222122122121122212111121221212121222211111111111111111111", "positions_angstrom": [[6.78, 3.569, 11.5], [8.774, 0.132, 10.739], [0.081, 4.11, 11.699], [4.388, 4.452, 6.089], [2.2, 7.699, 11.891], [7.135, 4.186, 6.022], [3.528, 1.552, 12.257], [8.097, 5.47, 6.398], [7.553, 2.208, 11.989], [2.338, 1.19, 5.834], [6.498, 1.233, 9.822], [5.652, 2.505, 7.467], [5.371, 7.356, 9.639], [6.725, 6.482, 9.966], [9.052, 3.27, 16.428], [0.326, 8.301, 8.459], [8.0, 8.282, 11.637], [5.387, 7.601, 8.067], [7.51, 8.94, 7.0], [6.586, 10.358, 12.141], [2.742, 3.877, 11.281], [2.685, 3.723, 7.802], [7.8, 0.941, 7.591], [1.236, 4.17, 10.65], [9.202, 10.196, 5.445], [7.367, 0.844, 11.132], [0.176, 9.542, 5.776], [2.312, 7.099, 10.326], [9.549, 5.746, 5.697], [3.745, 2.586, 11.106], [1.706, 7.976, 16.196], [5.148, 8.707, 5.805], [6.307, 1.23, 8.238], [0.181, 9.492, 7.39], [9.212, 9.069, 10.93], [10.386, 9.933, 16.159], [9.598, 8.402, 9.513], [3.901, 6.814, 10.079], [7.308, 5.209, 9.131], [5.132, 10.328, 6.061], [8.973, 4.406, 17.606], [1.743, 5.409, 5.861], [5.978, 4.854, 8.303], [1.472, 5.747, 10.111], [0.517, 6.892, 7.668], [3.481, 1.956, 9.574], [1.368, 9.522, 15.708], [0.481, 6.482, 6.094], [0.49, 7.967, 5.309], [2.345, 2.781, 5.376], [3.814, 0.568, 5.516], [5.632, 8.71, 10.466], [1.69, 8.292, 9.386], [0.46, 7.105, 13.768], [2.765, 4.144, 6.231], [6.256, 7.944, 6.736], [7.659, 4.124, 10.262], [5.766, 8.041, 13.134], [8.501, 5.274, 7.973], [5.244, 3.333, 11.127], [6.557, 0.323, 5.398], [7.849, 10.387, 6.329], [6.41, 8.721, 11.895], [1.57, 9.415, 14.046], [1.267, 0.123, 5.204], [1.065, 2.951, 9.488], [5.297, 0.058, 7.687], [2.272, 2.344, 8.547], [1.971, 1.234, 7.417], [5.749, 4.013, 6.913], [7.004, 6.656, 6.118], [1.081, 8.333, 12.877], [9.94, 2.154, 24.361], [1.512, 0.436, 21.185], [6.72, 2.538, 18.902], [8.408, 3.726, 19.49], [9.612, 9.857, 19.91], [3.543, 3.903, 24.787], [2.1, 7.401, 23.266], [4.691, 5.651, 24.354], [9.763, 0.466, 17.867], [7.934, 8.111, 18.639], [1.968, 7.446, 21.202], [9.939, 5.653, 24.369], [5.94, 5.652, 22.769], [5.982, 0.401, 24.735], [0.719, 2.272, 20.646], [4.718, 3.86, 20.505], [8.791, 7.404, 24.796], [10.078, 2.101, 16.735], [8.794, 0.41, 24.796], [2.006, 2.133, 19.104], [8.792, 3.902, 24.791], [4.689, 9.149, 24.359], [7.904, 9.024, 20.48], [0.69, 9.146, 22.784], [4.598, 10.138, 17.572], [5.873, 1.977, 20.705], [7.231, 3.839, 21.168], [0.734, 3.905, 24.734], [4.427, 0.688, 20.605], [4.57, 4.639, 17.902], [4.629, 7.106, 20.62], [3.218, 9.15, 22.972], [10.308, 7.238, 19.995], [1.896, 5.426, 19.099], [3.201, 3.841, 19.185], [8.47, 2.154, 22.972], [0.734, 0.403, 24.734], [7.356, 7.403, 23.262], [6.451, 7.782, 16.583], [3.542, 7.401, 24.786], [9.941, 9.153, 24.371], [5.91, 5.651, 20.68], [8.469, 9.155, 22.985], [3.214, 5.652, 22.97], [6.422, 9.328, 17.74], [0.697, 2.152, 22.778], [10.049, 4.34, 20.52], [7.341, 7.253, 21.218], [0.688, 5.656, 22.782], [3.221, 2.15, 22.977], [5.983, 3.908, 24.734], [5.582, 3.128, 17.241], [3.543, 0.399, 24.79], [0.978, 9.151, 20.336], [7.494, 2.703, 16.305], [7.14, 5.426, 19.063], [7.266, 0.466, 21.173], [7.357, 0.404, 23.268], [4.046, 2.112, 17.933], [8.468, 5.654, 22.981], [5.982, 7.398, 24.73], [4.432, 9.073, 20.883], [7.354, 3.905, 23.262], [7.735, 6.491, 17.416], [4.689, 2.152, 24.366], [9.586, 2.016, 19.427], [5.943, 2.158, 22.784], [6.02, 9.258, 19.72], [0.733, 7.404, 24.744], [5.943, 9.148, 22.777], [2.105, 3.901, 23.261], [2.106, 0.4, 23.263], [9.047, 3.927, 14.926], [0.577, 6.544, 15.596], [0.844, 5.848, 20.567], [2.397, 0.118, 16.357], [5.41, 3.197, 15.164], [10.452, 9.077, 11.995], [4.583, 0.18, 14.275], [1.092, 10.237, 18.523], [9.406, 6.803, 16.379], [6.84, 4.496, 12.861], [2.987, 9.3, 19.531], [8.238, 9.074, 14.526], [2.992, 0.382, 18.202], [1.996, 3.842, 21.113], [7.06, 4.008, 14.685], [7.874, 0.074, 17.404], [6.83, 5.361, 15.849], [1.347, 5.0, 15.802], [0.746, 2.108, 13.434], [4.013, 5.858, 13.695]]}, "structure_after_r2SCAN": {"cell_angstrom": [10.5, 10.5, 30.0], "elements": "Si O O O O O O Si O Si O O Si O Si Si O O O O O O O Si O Si Si Si O Si O O Si O Si O O O Si Si O O O O O O Si Si O O O O O O Si Si O O O O O Si Si O O O O Si O Si O Si Hf O O Hf O O Hf Hf Hf O O Hf O O Hf O O O O O O Hf Hf O O Hf O O O O O O O O Hf O O Hf O O Hf Hf O O Hf O O O O O O Hf O Hf O O O Hf O O O Hf Hf Hf Hf O O O O O Hf Hf O Nb Nb O O O Cs O O O O Cs Nb O Nb O O O Cs Cs", "tags": "11101010101011101001100101010110001111101001011000011100110100110100000121111222111222112121221211121112111222122122121122212111121221212121222211111111111111111111", "positions_angstrom": [[6.792, 3.554, 11.52], [8.784, 0.084, 10.821], [0.11, 4.021, 11.748], [4.388, 4.452, 6.089], [2.203, 7.484, 11.817], [7.135, 4.186, 6.022], [3.736, 1.516, 12.185], [8.097, 5.47, 6.398], [7.479, 2.132, 12.044], [2.338, 1.19, 5.834], [6.521, 1.203, 9.83], [5.652, 2.505, 7.467], [5.338, 7.296, 9.619], [6.701, 6.447, 9.975], [9.048, 2.039, 16.202], [0.326, 8.301, 8.459], [7.943, 8.212, 11.552], [5.387, 7.601, 8.067], [7.51, 8.94, 7.0], [6.557, 10.271, 12.144], [2.752, 3.812, 11.246], [2.685, 3.723, 7.802], [7.8, 0.941, 7.591], [1.219, 4.097, 10.665], [9.202, 10.196, 5.445], [7.342, 0.768, 11.154], [0.176, 9.542, 5.776], [2.296, 6.969, 10.238], [9.549, 5.746, 5.697], [3.812, 2.575, 11.045], [1.983, 7.027, 15.8], [5.148, 8.707, 5.805], [6.307, 1.23, 8.238], [0.181, 9.492, 7.39], [9.191, 9.0, 10.925], [10.508, 8.697, 16.197], [9.579, 8.403, 9.484], [3.881, 6.684, 9.985], [7.314, 5.188, 9.14], [5.132, 10.328, 6.061], [9.074, 3.157, 17.414], [1.743, 5.409, 5.861], [5.978, 4.854, 8.303], [1.431, 5.637, 10.026], [0.517, 6.892, 7.668], [3.515, 1.95, 9.528], [1.516, 8.611, 15.647], [0.481, 6.482, 6.094], [0.49, 7.967, 5.309], [2.345, 2.781, 5.376], [3.814, 0.568, 5.516], [5.529, 8.649, 10.472], [1.686, 8.235, 9.385], [0.331, 6.7, 13.523], [2.765, 4.144, 6.231], [6.256, 7.944, 6.736], [7.694, 4.125, 10.305], [5.758, 7.905, 13.081], [8.501, 5.274, 7.973], [5.275, 3.407, 11.05], [6.557, 0.323, 5.398], [7.849, 10.387, 6.329], [6.368, 8.648, 11.859], [1.578, 8.915, 14.016], [1.267, 0.123, 5.204], [1.056, 2.876, 9.5], [5.297, 0.058, 7.687], [2.272, 2.344, 8.547], [1.971, 1.234, 7.417], [5.749, 4.013, 6.913], [7.004, 6.656, 6.118], [1.021, 7.979, 12.783], [10.08, 0.938, 24.201], [1.739, -0.761, 21.052], [6.874, 1.45, 18.743], [8.593, 2.568, 19.334], [9.779, 8.673, 19.852], [3.682, 2.686, 24.628], [2.239, 6.185, 23.106], [4.83, 4.435, 24.194], [9.895, -0.693, 17.788], [8.134, 6.971, 18.479], [2.115, 6.223, 21.053], [10.078, 4.437, 24.21], [6.08, 4.436, 22.609], [6.122, -0.815, 24.575], [0.894, 1.068, 20.5], [4.867, 2.618, 20.531], [8.93, 6.188, 24.636], [10.083, 0.873, 16.523], [8.933, -0.806, 24.636], [2.189, 0.99, 18.977], [8.931, 2.686, 24.631], [4.828, 7.932, 24.2], [8.042, 7.815, 20.304], [0.829, 7.93, 22.624], [4.752, 9.043, 17.433], [6.03, 0.802, 20.506], [7.405, 2.632, 21.013], [0.873, 2.688, 24.574], [4.539, -0.441, 20.137], [4.901, 3.656, 18.145], [4.783, 5.896, 20.532], [3.357, 7.934, 22.812], [10.482, 6.037, 19.777], [2.068, 4.213, 18.941], [3.41, 2.677, 19.126], [8.609, 0.938, 22.812], [0.873, -0.813, 24.574], [7.495, 6.187, 23.103], [6.699, 6.585, 16.42], [3.681, 6.185, 24.627], [10.08, 7.936, 24.212], [6.061, 4.416, 20.469], [8.608, 7.939, 22.825], [3.354, 4.436, 22.811], [6.546, 8.144, 17.563], [0.836, 0.936, 22.619], [10.227, 3.148, 20.38], [7.484, 6.06, 21.064], [0.828, 4.44, 22.623], [3.36, 0.934, 22.818], [6.122, 2.692, 24.575], [5.774, 2.209, 17.096], [3.682, -0.817, 24.631], [1.137, 7.958, 20.202], [7.502, 1.485, 16.056], [7.458, 4.319, 18.99], [7.353, -0.752, 21.006], [7.496, -0.812, 23.108], [4.225, 1.147, 17.747], [8.607, 4.438, 22.822], [6.121, 6.182, 24.57], [4.592, 7.829, 20.712], [7.493, 2.688, 23.103], [8.022, 5.339, 17.279], [4.828, 0.935, 24.207], [9.768, 0.842, 19.304], [6.082, 0.942, 22.624], [6.142, 8.002, 19.532], [0.872, 6.188, 24.584], [6.082, 7.931, 22.618], [2.244, 2.685, 23.102], [2.245, -0.816, 23.104], [9.043, 2.807, 14.747], [0.71, 5.728, 15.15], [1.001, 4.658, 20.388], [2.5, -0.828, 16.383], [5.451, 2.311, 14.98], [10.425, 8.868, 11.987], [4.327, -0.244, 14.11], [1.278, 9.135, 18.494], [9.647, 5.637, 16.175], [6.842, 4.272, 13.009], [3.151, 8.048, 19.392], [8.279, 8.142, 14.437], [3.211, -0.718, 18.221], [2.154, 2.646, 20.977], [7.086, 3.051, 14.493], [7.987, -1.063, 17.432], [6.92, 4.068, 16.018], [1.54, 4.224, 14.979], [0.849, 1.675, 13.052], [4.134, 5.54, 13.479]]}, "run_times": ["melt and quench of 2 cells with the learned potential PET-MAD, 64 runs (164 atoms): 2,175 to 7,073 s each on 4 vCPUs (AMD EPYC, Intel Xeon).", "r²SCAN relaxation, 127 runs (164 atoms): 113 to 1,420 s each on 16 vCPUs (AMD EPYC, Intel Xeon).", "HSE06 single point, 4 runs (164 atoms): 481 to 994 s each on 16 vCPUs (AMD EPYC, Intel Xeon)."]}